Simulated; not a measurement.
{"formula": "SiC", "space_group": "F-43m", "property": "point defect", "of": {"defect": "Zr on Si's site"}, "method": {"name": "DD-RSH-CAM supercell at one k-point, with the atoms relaxed from where r²SCAN left them after a search in PBEsol, and corrected for its size, with r²SCAN's changes of energy in a larger supercell of 144 atoms", "program": "VASP 6.6.1, with our DFT code for the band gap and the permittivities, and pydefect 0.10.1 for the correction", "known_error": "Only four levels of V to Ni in semiconductors were checked, which were 0.5 eV from measured ones on average and up to 1.2; those tests had no larger supercell, no relaxation in the hybrid and no 4d or 5d guest. This method failed a later check on impurities of many sorts, though it would have passed without the cases in Ge. It missed 6 of 24 measured levels, and we allowed at most a fifth. With each missed one put at a band edge, it was off by 19% of the gap on average, and a guess of mid-gap by 28%. That leaves out 82 more, which it hadn't settled or hadn't been run for. Of the 17 in hosts other than Ge it missed 3, and was off by 14%, against that guess's 25%."}, "notes": ["VASP then relaxed the perfect cell and one of the defect's structures in DD-RSH-CAM, on the same lattice. The perfect cell's atoms hardly moved. The valence-band top is the perfect cell's highest level, moved by r²SCAN's step from its k-point to the true top, and the gap of 2.5 eV is DD-RSH-CAM's by our DFT code. DD-RSH-CAM's share of exact exchange falls from 100% at short range to 15% at long range, which is the inverse of the crystal's electronic permittivity, and is half way between at 0.3 Å.", "Where Zr has a partly filled d or f shell, its levels are less sure, since its starting structures and spins come from semilocal functionals, and a hybrid too can misplace such a shell.", "An electron that might trap itself beside it wasn't sought. Only the nearest neighbours are listed, so longer bonds may be left out.", "The remaining notes are on the crystal's structure and ground state.", "The gap in r²SCAN is typically 20 to 30% too narrow, by our tests."], "values": {"host_band_gap_eV": 2.46, "stable_charges": [0], "transition_levels": []}, "structure": {"cell": {"a": 4.356}, "sites": [["Si", "4a", 0, 0, 0], ["C", "4c", 0.25, 0.25, 0.25]], "relaxed_in": "r²SCAN", "starting_structure": "a measured one from the Crystallography Open Database"}, "ground_state": {"method": "r²SCAN", "program": "our DFT code", "energy_above_hull_meV_per_atom": 0, "magnetic_order": "none"}, "notes_on_the_results": {"notes": ["Charges from +2 to −2 were calculated, in a supercell of 72 atoms whose images lie 9.7 Å apart. There, at one mean-value k-point, away from Γ, VASP relaxed 14 defect structures with PBEsol, and then, with r²SCAN, the best at each charge that the defect held. A relaxation stops, often at its first step in the second functional, once it is predicted to gain under 4 meV more in the first or 8 meV in the second, and that gain is counted. One that runs out of steps may have up to 50 meV left. The size correction (after Kumagai and Oba) uses a static permittivity of 9.8.", "With r²SCAN, VASP also relaxed the states that are stable or nearly so in a larger supercell, of 144 atoms whose images lie 12.7 Å apart, and corrected them likewise. That changed their energies by +0.03 eV at 0. DD-RSH-CAM wasn't run in that cell, and its energies at those charges are given the same changes.", "The defect is neutral at every Fermi level, with no level found in the gap. No positive state was found to be stable in the gap. No negative state was found to be stable in the gap.", "Counting from the valence-band top, the study from r²SCAN's energies, in HSE06's gap of 2.2 eV, has no level in the gap.", "At a charge of 0, it has 4 C at 2.10 Å, where Si had 4 C at 1.89 Å.", "The defect's own relaxation in DD-RSH-CAM gained 0.00 eV at 0.", "The functionals r²SCAN, HSE06 and DD-RSH-CAM agree that this defect stays neutral, with no donor or acceptor level. These results aren't independent: each hybrid starts from r²SCAN's structures and spins and tries no other charge, and r²SCAN takes HSE06's band edges.", "Across a series of dopants on Si's site in this crystal, r²SCAN, HSE06 and DD-RSH-CAM mostly agree on the trend of the levels that all three give as values. Among 16 dopants, 63 pairs of those levels have the same charges and lie at least 5% of the gap apart in some functional, and all three put 58 of these pairs in the same order. That leaves out any level that one of them doesn't settle, on which they may agree less. On whether a dopant can turn positive, negative, both or neither anywhere in the gap, they agree for 14 of the 20 whose stable charges all three give."]}, "run_times": {"this_property": ["Our DFT code, r²SCAN DFPT permittivity and Born charges with their ground state (2 atoms, 432 k-points, further k-points of its own for the field's response): 5 s on 4 vCPUs (Intel Xeon Platinum 8488C).", "Our DFT code, RPA@r²SCAN dielectric matrix at one q-point with its ground state (2 atoms, 16 k-points, 186 empty bands, 150 eV screening cutoff): 2 s on 4 vCPUs (Intel Xeon).", "Our DFT code, DD-RSH-CAM single point (2 atoms, 432 k-points): 3 s on 16 vCPUs (AMD EPYC).", "Our DFT code, DD-RSH-CAM's screened stand-in single point with band energies (2 atoms, 432 k-points, bands at 1 k-point): 5 s on 16 vCPUs (AMD EPYC).", "Our DFT code, r²SCAN single point (2 atoms, 432 k-points): 3 s on 4 vCPUs (AMD EPYC).", "Our DFT code, HSE06 single point with band energies (2 atoms, 432 k-points, bands at 1 k-point): 4 s on 16 vCPUs (AMD EPYC).", "Our DFT code, r²SCAN single point with band energies (2 atoms, 10×10×10 k-mesh, bands at 4 k-points): 3 s on 4 vCPUs (AMD EPYC).", "Our DFT code, r²SCAN DFPT Γ-point phonons, permittivity and Born charges with their ground state (2 atoms, 432 k-points, further k-points of its own for the field's response): 5 s on 4 vCPUs (AMD EPYC).", "pydefect, finite-size charge corrections, 13 runs: 2 s each on 4 vCPUs, summing to 26 s.", "Its runs, timed or not, include those on the perfect crystal, and the semilocal search for the defect's structures."]}}